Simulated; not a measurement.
{"formula": "V5O9", "space_group": "P-1", "property": "relaxed structure and ground state", "method": {"name": "PBE+D3", "program": "dft", "in_general": "The crystal is relaxed with density functional theory in a plane-wave PAW code, using PBE+D3, with spin. That is PBE, a GGA functional, with the D3(BJ) correction for dispersion forces. DFT starts from a learned potential's guess (PET-MAD or PET-OMat) where that lies near the starting structure, and from the starting structure too where the guess goes far. A few collinear magnetic orders are tried wherever a moment survives, and the relaxation keeps the starting symmetry unless such an order lowers it. All this is at 0 K, for perfectly ordered crystals, without zero-point energy, spin–orbit coupling or a Hubbard U.", "caveats": ["The ground state's runs didn't search the filling of the open d or f shell, so a state of lower energy, perhaps with a gap, may have been missed."]}, "values": {"volume_Å3_per_atom": 9.96, "density_g_per_cm3": 4.75, "formation_energy_eV_per_atom": -2.34, "band_gap_eV": 0.0, "magnetic_order": "ferromagnetic", "net_spin_moment_μB_per_formula_unit": 7.0, "largest_atomic_spin_moment_μB": 1.21}, "structure": {"cell": {"a": 5.467, "b": 7.005, "c": 8.351, "alpha": 69.19, "beta": 75.21, "gamma": 70.82}, "sites": [["V", "1a", 0, 0, 0], ["V", "1c", 0, 0.5, 0], ["V", "2i", 0.283, 0.1721, 0.5801], ["V", "2i", 0.2799, 0.6749, 0.5757], ["V", "2i", 0.3415, 0.6658, 0.2043], ["V", "2i", 0.3449, 0.1611, 0.2057], ["O", "2i", 0.0272, 0.6873, 0.7597], ["O", "2i", 0.0629, 0.7039, 0.4198], ["O", "2i", 0.087, 0.6931, 0.0791], ["O", "2i", 0.26, 0.9655, 0.1381], ["O", "2i", 0.2841, 0.9899, 0.8003], ["O", "2i", 0.3086, 0.9706, 0.4596], ["O", "2i", 0.3751, 0.3498, 0.9779], ["O", "2i", 0.409, 0.3512, 0.322], ["O", "2i", 0.4133, 0.3667, 0.6347]], "relaxed_in": "PBE+D3", "starting_structure": "a measured one from the Crystallography Open Database", "before_relaxation": {"space_group": "P-1", "cell": {"a": 5.472, "b": 7.002, "c": 8.352, "alpha": 69.5, "beta": 75.09, "gamma": 71.01}, "sites": [["V", "1a", 0, 0, 0], ["V", "1c", 0, 0.5, 0], ["V", "2i", 0.2776, 0.1763, 0.5753], ["V", "2i", 0.2829, 0.6731, 0.5795], ["V", "2i", 0.3466, 0.6634, 0.203], ["V", "2i", 0.35, 0.1549, 0.208], ["O", "2i", 0.0272, 0.6879, 0.7593], ["O", "2i", 0.063, 0.7005, 0.4184], ["O", "2i", 0.085, 0.6939, 0.0793], ["O", "2i", 0.2566, 0.9657, 0.1373], ["O", "2i", 0.2822, 0.9892, 0.8004], ["O", "2i", 0.3109, 0.9667, 0.4596], ["O", "2i", 0.3743, 0.3509, 0.977], ["O", "2i", 0.4056, 0.3499, 0.3226], ["O", "2i", 0.4173, 0.3655, 0.6333]]}}, "measured": ["Measured at an unlisted temperature: a = 5.472 Å, b = 7.002 Å, c = 8.352 Å, α = 69.50°, β = 75.09° and γ = 71.01° (Journal of Solid State Chemistry, 1991; COD 1008536). The relaxed volume is 0.3% smaller. In the measured cell, the relaxed fractional coordinates put every atom within 0.06 Å of its measured place."], "notes_on_the_results": {"notes": ["Relaxed V₅O₉: space group P-1, 28 atoms in the primitive cell, 9.96 Å³ per atom, 4.75 g/cm³", "Neighbours: V1, V2, V3, V4, V5 and V6 have 6 O at 1.79 to 2.14 Å [VO₆ octahedron, uneven bonds, angles 77 to 106°]. O1, O2, O3, O4, O5 and O7 have 3 V at 1.79 to 2.07 Å. O6 and O9 have 4 V at 1.95 to 2.13 Å. O8 has 4 V (2 at 2.02, 1 at 2.06 and 1 at 2.14 Å). The shortest V–V distance is 2.77 Å.", "Formation energy: −2.340 eV per atom, from bcc V (space group Im-3m) and O₂ molecules.", "Magnetism: ferromagnetic, with a net moment of 7.00 μB per formula unit (μ₀M = 0.585 T). The moments within atomic spheres, whose radii are about 0.4 of each atom's shortest bond and so grow with it, are V1 1.18, V2 1.21, V3 0.96, V4 1.04, V5 1.07, V6 1.15, O1 −0.07, O2 −0.06, O3 −0.05, O4 −0.07, O5 −0.06, O7 −0.06 μB.", "This is the lowest state found from 46 collinear starts. On the structure relaxed from parallel spins, rougher runs with fewer k-points give the states these energies in meV per V, by the share of pairs that are opposed: parallel, 0; all of V3–V4 at 2.77 Å, none of V3–V6 at 2.92 Å, none of V4–V5 at 2.99 Å, none of V2–V4 at 3.43 Å, none of V4–V6 at 3.47 Å and none of V2–V5 at 3.57 Å, +27; none of V3–V4 at 2.77 Å, all of V3–V6 at 2.92 Å, none of V4–V5 at 2.99 Å, none of V2–V4 at 3.43 Å, none of V4–V6 at 3.47 Å and none of V2–V5 at 3.57 Å, +38. With each relaxed and with the full k-points, the best other state lies 22 meV per V higher. The list leaves out further states, from +41 up.", "Band gap (PBE+D3): none, so it is a metal. The density of states at the Fermi level, averaged over about 0.1 eV, is 0.47 per eV per atom. Its spin polarisation is 100%, in favour of the majority spin. It is a half-metal: the minority spin has a gap of 2.72 eV, with the Fermi level 2.52 eV above the gap's lower edge."]}, "run_times": {"this_calculation": ["The learned potential PET-OMat, first guess at the structure, which DFT may not use (28 atoms): 11 s on 4 vCPUs (AMD EPYC).", "PBE+D3 single point, 34 runs: from 7 s (28 atoms, 72 k-points, spin-polarised, light settings) to 2.6 min (56 atoms, 180 k-points, spin-polarised) on 16 vCPUs, summing to 18 min.", "PBE+D3 relaxation, 2 runs (spin-polarised): 41 s (28 atoms, 140 k-points, 8 steps) and 85 s (56 atoms, 80 k-points, 7 steps) on 16 vCPUs (AMD EPYC).", "PBE+D3 single point, 20 runs (spin-polarised, light settings): from 36 s (28 atoms, 72 k-points) to 7.8 min (56 atoms, 40 k-points) on 16 vCPUs, summing to 83 min.", "PBE+D3 single point (56 atoms, 48 k-points, spin-polarised, light settings): 6.3 min on 32 vCPUs (AMD EPYC).", "PBE+D3 relaxation (56 atoms, 80 k-points, spin-polarised, 13 steps): 11 min on 16 vCPUs (AMD EPYC).", "PBE+D3 single point with band energies, 3 runs (28 atoms, 378 k-points, spin-polarised): from 48 s (bands at 202 k-points) to 3.0 min (bands at 45 k-points) on 16 vCPUs, summing to 4.9 min.", "s-dftd3, D3 dispersion energies at several volumes (28 atoms): 1 s on 4 vCPUs (AMD EPYC).", "Together these used 35 vCPU-hours."]}}